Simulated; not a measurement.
{"formula": "La2Ir3CuAs4", "space_group": "P-4m2", "property": "Bader charges", "method": {"name": "r²SCAN, with Bader's analysis of the density", "program": "our DFT code", "known_error": "In our tests on over 100 crystals, our DFT code's and VASP's mean charges of an element differed by 0.01 e in the median, and by about 0.3 e at most, in perchlorates, where our DFT code's match a calculation with all the electrons."}, "notes": ["Sites are numbered by element in the order of the structure's list, and are given only where an element's atoms differ by 0.05 e or more.", "A Bader charge is not an oxidation state: in a salt it's usually smaller, and in an alloy it also counts how the atoms share the space.", "Our own script averages the atoms' charges, and gives any maximum of the density on a bond between two like atoms of a non-metal or metalloid to those atoms.", "Electrons between the atoms, as in an electride, count as an atom's unless the density has a maximum there.", "The values leave out spin–orbit coupling."], "values": {"mean_charges_e": {"La": 1.61, "Ir": -0.81, "Cu": 0.13, "As": -0.23}, "charges_of_unlike_sites_e": {"As1": -0.06, "As2": -0.05, "As3": -0.42}, "mean_basin_volumes_Å3": {"La": 20.6, "Ir": 21.0, "Cu": 13.6, "As": 17.5}}, "structure": {"cell": {"a": 4.389, "c": 9.754}, "sites": [["La", "2g", 0, 0.5, 0.2511], ["Ir", "1a", 0, 0, 0], ["Ir", "2g", 0, 0.5, 0.6139], ["Cu", "1b", 0.5, 0.5, 0], ["As", "1c", 0.5, 0.5, 0.5], ["As", "1d", 0, 0, 0.5], ["As", "2g", 0, 0.5, 0.8689]], "relaxed_in": "r²SCAN", "starting_structure": "a calculated one from the Alexandria database"}, "ground_state": {"method": "r²SCAN", "program": "our DFT code", "energy_above_hull_meV_per_atom": 42, "magnetic_order": "none"}, "run_times": {"this_property": ["Our DFT code, r²SCAN single point with Bader charges (10 atoms, 486 k-points): 56 s on 4 vCPUs (AMD EPYC)."]}}